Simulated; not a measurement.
{"formula": "Mn5(AsO4)3Cl", "space_group": "P6_3/m", "property": "relaxed structure and formation energy", "method": {"name": "r²SCAN+U (U = 1.7 eV on Mn)", "program": "dft", "known_error": "On oxides and halides with a U in our tests, it missed measured formation enthalpies by 0.03 eV per atom and volumes by 1% on average. Its competing phases and elements may have used any of our builds. Put on one zero, their energies agreed within 0.13 meV per atom in nine of ten, but about one magnetic run in fifty ended in another state."}, "notes": ["A learned potential took the relaxation's first steps, and DFT finished it. No distortion of lower symmetry was looked for, except any that an order of spins or orbitals brings, so the crystal may be unstable against one.", "The hull is built from a list of measured and predicted phases of these elements, in the same method. Most of those were relaxed by a learned potential and then loosely by DFT, which in a few left the potential's cell as it was.", "The energies of the metals with a U, and of O₂, F₂ and Cl₂, each have a shift that is fitted to measured formation enthalpies.", "A label such as Mn1 counts that element's sites, in the structure's order.", "Our list of phases has no other structure of this formula, so none was compared.", "In our tests on oxides of divalent Mn or Ni, the gap in r²SCAN with a U was mostly too narrow, by up to 1.8 eV.", "r²SCAN+U can choose the wrong magnetic order, or give one to a crystal that really has none."], "structure": {"cell": {"a": 9.906, "c": 6.234}, "sites": [["Mn", "4f", "1/3", "2/3", 0.0046], ["Mn", "6h", 0.2765, 0.0426, 0.25], ["As", "6h", 0.4074, 0.3843, 0.25], ["O", "6h", 0.1628, 0.6363, 0.25], ["O", "6h", 0.5389, 0.1453, 0.25], ["O", "12i", 0.0786, 0.3398, 0.538], ["Cl", "2a", 0, 0, 0.25]], "relaxed_in": "r²SCAN+U (U = 1.7 eV on Mn)", "before_relaxation": {"source": "a measured one from the Crystallography Open Database", "space_group": "P6_3/m", "cell": {"a": 9.882, "c": 6.222}, "sites": [["Mn", "4f", "1/3", "2/3", 0.0053], ["Mn", "6h", 0.2769, 0.0411, 0.25], ["As", "6h", 0.4072, 0.3835, 0.25], ["O", "6h", 0.1621, 0.6376, 0.25], ["O", "6h", 0.5389, 0.1448, 0.25], ["O", "12i", 0.0797, 0.3402, 0.5384], ["Cl", "2a", 0, 0, 0.25]]}}, "values": {"formation_energy_eV_per_atom": -1.808, "energy_above_hull_meV_per_atom": 3, "band_gap_eV": 2.54, "gap_is_direct": true, "least_direct_gap_eV": 2.54, "density_g_per_cm3": 4.56, "volume_Å3_per_atom": 12.61, "magnetic_order": "antiferromagnetic", "kind_of_order_is_decided_in_this_method": true, "net_moment_μB_per_formula_unit": 0.0, "dimensions_of_bonding": 3, "is_polar": false, "nearest_neighbours_Å": {"As–O": 1.67, "Mn–O": 2.12, "Mn–Cl": 2.55}, "neighbours": {"Mn1": "6 O (3 at 2.19 and 3 at 2.29 Å) [MnO₆ trigonal prism]", "Mn2": "5 O (2 at 2.12, 1 at 2.27 and 2 at 2.34 Å) and 1 Cl at 2.55 Å [MnO₅Cl octahedron, uneven bonds, angles 69 to 116°]", "As": "4 O (1 at 1.67, 2 at 1.69 and 1 at 1.72 Å) [AsO₄ tetrahedron, angles 103 to 116°]", "O1 and O3": "1 As at 1.67 to 1.69 Å and 2 Mn at 2.12 to 2.34 Å", "O2": "1 As at 1.72 Å and 3 Mn (1 at 2.27 and 2 at 2.29 Å)", "Cl": "3 Mn at 2.55 Å"}, "shortest_distances_of_other_pairs_Å": {"Mn–Mn": 3.06}, "lowest_mixture_of_other_formulas": [{"formula": "Mn7(AsO4)4Cl2", "space_group": "Pbca", "share_of_atoms": 0.691, "formation_energy_eV_per_atom": -1.807}, {"formula": "Mn3(AsO4)2", "space_group": "P2_1/c", "share_of_atoms": 0.309, "formation_energy_eV_per_atom": -1.819}], "energy_above_that_mixture_meV_per_atom": 3}, "measured": ["Measured at an unlisted temperature: a = 9.882 Å and c = 6.222 Å (Weil and Kremer, Journal of Solid State Chemistry, 2016; COD 1560686). The relaxed volume is 0.7% larger. In the measured cell, the relaxed fractional coordinates put every atom within 0.02 Å of its measured place.", "Measured: volume 12.53 Å³/atom (296 K, diffraction)."], "notes_on_the_results": {"notes": ["Through its 6 O, Mn1 shares faces with 2 Mn, and corners with 3 Mn (Mn–O–Mn 114°) and 6 As. Through its 5 O and 1 Cl, Mn2 shares an edge with 1 As, and corners with 8 Mn (Mn–O/Cl–Mn 114 to 129°) and 3 As. Through its 4 O, As shares an edge with 1 Mn, and corners with 7 Mn.", "The formation energy is relative to Mn's fitted energy, black As (not its usual form), O₂'s fitted energy and Cl₂'s fitted energy.", "The relaxed crystal is itself among the listed phases, and the Materials Project or the COD lists a sample in its space group.", "Occupations of the d shells' natural orbitals, out of 1 for each spin, with U = 1.7 eV on Mn: Mn1, majority 1.00 × 2, 0.99 × 3 and minority 0.07 × 2, 0.03 × 2, 0.02; Mn2, majority 1.00 × 3, 0.99 × 2 and minority 0.08, 0.07, 0.03, 0.02 × 2.", "The band gap is direct, at Γ. The valence bands are as high at M, to within 0.01 eV."]}, "run_times": {"relaxation_and_ground_state": ["The learned potential PET-OMat, first guess at the structure, which DFT may not use (42 atoms): 10 s on 4 vCPUs (AMD EPYC).", "r²SCAN+U single point, 69 runs (spin-polarised): from 11 s (42 atoms, 36 k-points, light settings) to 58 s (84 atoms, 32 k-points, light settings) on 16 vCPUs (AMD EPYC), summing to 36 min.", "r²SCAN+U relaxation (42 atoms, 36 k-points, spin-polarised, 6 steps): 30 s on 16 vCPUs (AMD EPYC).", "r²SCAN+U single point with band energies, 2 runs (42 atoms, 96 k-points, spin-polarised): 93 s (bands at 60 k-points) and 1.7 min (bands at 36 k-points) on 16 vCPUs (AMD EPYC).", "Together these used 11 vCPU-hours."]}}